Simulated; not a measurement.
{"formula": "AcPuTe2", "space_group": "R-3m", "property": "relaxed structure and formation energy", "method": {"name": "r²SCAN+rVV10", "program": "dft", "known_error": "On compounds of Pa to Cm in our tests, with or without rVV10, it missed over 50 measured formation enthalpies by 0.07 to 0.08 eV per atom and 147 volumes by 2.2% on average."}, "notes": ["A learned potential took the relaxation's first steps, and DFT finished it. No distortion of lower symmetry was looked for, except any that an order of spins or orbitals brings, so the crystal may be unstable against one.", "The values with spin–orbit coupling rest on a further run, with no atom moved and the spins started along c. All the others leave it out. With Pa to Cm we haven't tested the coupling's effect on the formation energy against measurement, and it can differ much between functionals and between programs.", "The hull is built from a list of measured and predicted phases of these elements, in the same method. Most of those were relaxed by a learned potential and then loosely by DFT, which in a few left the potential's cell as it was.", "In our tests the cohesive energies of Th to Cm missed by up to 1 eV per atom.", "The density takes Pu's mass number as 244.", "The states at the Fermi level are averaged over about 0.1 eV.", "Our list of phases has no other structure of this formula, so none was compared.", "A partly filled 5f shell has several states in r²SCAN, and a calculation can end in one that is up to 0.1 eV per atom above the lowest, with another gap and another ranking of the magnetic orders. In our tests, r²SCAN's volumes for metals with moments on plutonium ran from 6% too small to 10% too large.", "The moments on plutonium are the spins alone, without the orbital moment, which opposes the spin and is usually as large or larger. The real moments on plutonium, and their order, may be quite different, and in many such metals they vanish. With five 5f electrons plutonium's real moment is about 1 μB at most, and with six it is zero, so a larger spin here doesn't mean a larger real moment.", "Actinium and plutonium have no stable isotopes, so this crystal is radioactive.", "DFT can miss strong correlation in the 5f bands of plutonium, so the real states at the Fermi level may be quite different.", "r²SCAN+rVV10 can give a metal moments that are too large, or that the real one lacks, and can choose the wrong order."], "caution": "Some of these results are doubtful; see the notes after them.", "structure": {"cell": {"a": 4.583, "c": 22.652}, "sites": [["Ac", "3a", 0, 0, 0], ["Pu", "3b", 0, 0, 0.5], ["Te", "6c", 0, 0, 0.2443]], "relaxed_in": "r²SCAN+rVV10", "before_relaxation": {"source": "a calculated one from the Alexandria database", "space_group": "R-3m", "cell": {"a": 4.574, "c": 22.654}, "sites": [["Ac", "3a", 0, 0, 0], ["Pu", "3b", 0, 0, 0.5], ["Te", "6c", 0, 0, 0.2435]]}}, "values": {"formation_energy_eV_per_atom": -1.618, "energy_above_hull_meV_per_atom": 0, "cohesive_energy_eV_per_atom": 4.76, "band_gap_eV": 0.0, "states_at_fermi_level_per_eV_per_atom": 0.64, "unenhanced_sommerfeld_coefficient_mJ_per_K2_per_mol_of_atoms": 1.5, "density_g_per_cm3": 8.78, "volume_Å3_per_atom": 34.34, "magnetic_order": "ferromagnetic", "kind_of_order_is_decided_in_this_method": true, "net_moment_μB_per_formula_unit": 5.88, "formation_energy_with_spin_orbit_eV_per_atom": -1.558, "band_gap_with_spin_orbit_eV": 0.0, "states_at_fermi_level_with_spin_orbit_per_eV_per_atom": 0.89, "dimensions_of_bonding": 3, "is_polar": false, "nearest_neighbours_Å": {"Pu–Te": 3.18, "Ac–Te": 3.33}, "neighbours": {"Ac": "6 Te at 3.33 Å [AcTe₆ octahedron]", "Pu": "6 Te at 3.18 Å [PuTe₆ octahedron]", "Te": "3 Pu at 3.18 Å and 3 Ac at 3.33 Å"}, "lowest_mixture_of_other_formulas": [{"formula": "AcTe", "space_group": "Fm-3m", "share_of_atoms": 0.5, "formation_energy_eV_per_atom": -1.769, "structure_is_by_analogy": true}, {"formula": "PuTe", "space_group": "Fm-3m", "share_of_atoms": 0.5, "formation_energy_eV_per_atom": -1.446, "structure_is_from": "the Materials Project"}], "energy_above_that_mixture_meV_per_atom": -11}, "notes_on_the_results": {"notes": ["Through its 6 Te, Ac shares edges with 6 Ac and 6 Pu, and corners with 6 Pu. Through its 6 Te, Pu shares edges with 6 Ac and 6 Pu, and corners with 6 Ac.", "The formation energy is relative to fcc Ac, distorted δ-Pu (not its usual form, antiferromagnetic in r²SCAN+rVV10, unlike the real metal) and trigonal Te.", "Spin–orbit coupling's change in the states at the Fermi level is so large that it may come from a sharp peak in the density of states, and is then unreliable."]}, "run_times": {"relaxation_and_ground_state": ["The learned potential PET-OMat, first guess at the structure, which DFT may not use (4 atoms): 7 s on 4 vCPUs (Intel Xeon).", "r²SCAN+rVV10 single point, 7 runs (spin-polarised): from 28 s to 83 s (both of those: 4 atoms, 196 k-points, light settings) on 4 vCPUs (Intel Xeon), summing to 5.5 min.", "r²SCAN+rVV10 single point, 7 runs (spin-polarised): from 21 s (8 atoms, 100 k-points, light settings) to 3.4 min (16 atoms, 512 k-points) on 16 vCPUs, summing to 12 min.", "r²SCAN+rVV10 single point (8 atoms, 1,024 k-points, spin-polarised): 18 min on 32 vCPUs (Intel Xeon).", "r²SCAN+rVV10 relaxation, 5 runs (spin-polarised): from 1.9 min (4 atoms, 256 k-points, 7 steps) to 29 min (16 atoms, 512 k-points, 4 steps) on 16 vCPUs (Intel Xeon), summing to 45 min.", "r²SCAN+rVV10 single point, with its SCF unconverged (8 atoms, 1,024 k-points, spin-polarised): 20 min on 16 vCPUs (Intel Xeon).", "r²SCAN+rVV10 single point with band energies (4 atoms, 2,048 k-points, bands at 154 k-points, spin-polarised): 91 s on 16 vCPUs (Intel Xeon).", "r²SCAN+rVV10 single point with density of states (4 atoms, 1,323 k-points, spin-polarised): 37 s on 16 vCPUs (Intel Xeon).", "r²SCAN+rVV10+SOC single point with density of states (4 atoms, 1,323 k-points): 4.7 min on 16 vCPUs (Intel Xeon).", "Together these used 32 vCPU-hours."]}}